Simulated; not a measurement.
{"formula": "NaZn4As3", "space_group": "P6_3/mmc", "property": "relaxed structure and formation energy", "method": {"name": "r²SCAN", "program": "dft", "known_error": "On compounds other than oxides and halides in our tests, it missed measured formation enthalpies by 0.06 eV per atom and volumes by 1.6% on average. Its competing phases and elements may have used any of our builds. Put on one zero, their energies agreed within 0.13 meV per atom in nine of ten, but about one magnetic run in fifty ended in another state."}, "notes": ["A learned potential took the relaxation's first steps, and DFT finished it. No distortion of lower symmetry was looked for, except any that an order of spins or orbitals brings, so the crystal may be unstable against one.", "The hull is built from a list of measured and predicted phases of these elements, in the same method. Most of those were relaxed by a learned potential and then loosely by DFT, which in a few left the potential's cell as it was.", "A label such as Zn1 counts that element's sites, in the structure's order.", "The formation energy is relative to bcc Na, hcp Zn and black As (not its usual form)."], "caution": "Some of these results are doubtful; see the notes after them.", "values": {"formation_energy_eV_per_atom": -0.35, "energy_above_hull_meV_per_atom": 6, "cohesive_energy_eV_per_atom": 2.3, "band_gap_eV": 0.06, "gap_is_direct": true, "least_direct_gap_eV": 0.06, "density_g_per_cm3": 5.18, "volume_Å3_per_atom": 20.4, "magnetic_order": "none", "dimensions_of_bonding": 3, "is_polar": false, "nearest_neighbours_Å": {"Zn–As": 2.41, "Na–As": 3.07}, "neighbours": {"Na": "6 As at 3.07 Å [NaAs₆ octahedron, angles 84 to 96°]", "Zn1": "4 As (3 at 2.45 and 1 at 3.05 Å) and 3 Zn at 3.01 Å [ZnAs₄ tetrahedron, uneven bonds, angles 103 to 115°]", "Zn2": "4 As (1 at 2.41 and 3 at 2.67 Å) and 4 Zn (1 at 2.42 and 3 at 3.01 Å) [ZnAs₄ tetrahedron, uneven bonds, angles 101 to 117°]", "As1": "8 Zn (6 at 2.67 and 2 at 3.05 Å)", "As2": "4 Zn (1 at 2.41 and 3 at 2.45 Å) and 3 Na at 3.07 Å"}, "shortest_distances_of_other_pairs_Å": {"Na–Zn": 3.46}, "lowest_mixture_of_other_formulas": [{"formula": "Zn3As2", "space_group": "I4_1/acd", "share_of_atoms": 0.625, "formation_energy_eV_per_atom": -0.221, "structure_is_from": "the Materials Project"}, {"formula": "NaZnAs", "space_group": "P4/nmm", "share_of_atoms": 0.375, "formation_energy_eV_per_atom": -0.541, "structure_is_from": "the Materials Project"}], "energy_above_that_mixture_meV_per_atom": -9}, "measured": ["Measured on NaZn4As3 (R-3m): volume 20.61 Å³/atom (200 K, diffraction)."], "structure": {"cell": {"a": 4.12, "c": 22.21}, "sites": [["Na", "2a", 0, 0, 0], ["Zn", "4f", "1/3", "2/3", 0.1129], ["Zn", "4f", "1/3", "2/3", 0.6956], ["As", "2c", "1/3", "2/3", 0.25], ["As", "4f", "1/3", "2/3", 0.5872]], "relaxed_in": "r²SCAN", "before_relaxation": {"source": "a guess, made by putting other elements into another crystal's structure, and relaxing or resizing it with learned potentials", "space_group": "P6_3/mmc", "cell": {"a": 4.114, "c": 22.167}, "sites": [["Na", "2a", 0, 0, 0], ["Zn", "4f", "1/3", "2/3", 0.114], ["Zn", "4f", "1/3", "2/3", 0.6958], ["As", "2c", "1/3", "2/3", 0.25], ["As", "4f", "1/3", "2/3", 0.587]]}}, "notes_on_the_results": {"notes": ["With a gap as narrow as this crystal's, r²SCAN can put the wrong valley lowest, as it does in Ge.", "Through its 6 As, Na shares edges with 6 Na and 6 Zn, and corners with 12 Zn. Through its 4 As, Zn1 shares edges with 3 Na and 3 Zn, and corners with 3 Na and 10 Zn (Zn–As–Zn 115 to 180°). Through its 4 As, Zn2 shares a face with 1 Zn, edges with 3 Zn, and corners with 3 Na and 15 Zn (Zn–As–Zn 101 to 127°).", "The crystal lies 6 meV per atom above another structure of this formula, a measured one (COD 4326072) in space group R-3m. That structure has a formation energy of −0.357 eV per atom and 20.2 Å³ per atom, and is listed with 8 atoms in its primitive cell. On its own mesh of k-points, that structure's gap is 0.5 eV in r²SCAN (a full calculation, which looks between those k-points, may find it up to 1 eV narrower, or closed).", "The relaxed crystal is itself among the listed phases, one built by analogy with a form of NaZn₄Sb₃.", "No lower state came from starting with parallel spins.", "The band gap is direct, at Γ.", "In r²SCAN, a gap as narrow as this crystal's is often half the real one, or less."]}, "run_times": {"relaxation_and_ground_state": ["The learned potential PET-MAD, first guess at the structure, which DFT may not use (16 atoms): 14 s on 4 vCPUs (AMD EPYC).", "r²SCAN single point, 4 runs (16 atoms): from 26 s (162 k-points, spin-polarised, light settings) to 28 s (162 k-points, light settings) on 4 vCPUs (Intel Xeon), summing to 1.8 min.", "r²SCAN single point (16 atoms, 432 k-points): 4 s on 16 vCPUs (AMD EPYC).", "r²SCAN relaxation (16 atoms, 162 k-points, 5 steps): 13 s on 16 vCPUs (Intel Xeon).", "r²SCAN single point with band energies (16 atoms, 200 k-points, bands at 78 k-points): 24 s on 16 vCPUs (Intel Xeon).", "r²SCAN single point with band energies (16 atoms, 200 k-points, bands at 3 k-points): 22 s on 4 vCPUs (Intel Xeon).", "Together these used 21 vCPU-minutes."]}}